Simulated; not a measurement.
{"formula": "DyPSe3S", "space_group": "P-1", "property": "point defect", "of": {"defect": "Mg on Dy's site"}, "method": {"name": "HSE06 supercell at one k-point, with the atoms held where r²SCAN+rVV10 left them after a search in PBEsol, and corrected for its size", "program": "VASP 6.6.1, with our DFT code for the band gap and the permittivities, and pydefect 0.10.1 for the correction", "known_error": "Only two deep acceptors' levels were checked, which were 0.06 and 0.13 eV deeper than measured; it binds localised holes less deeply than our study in r²SCAN, by up to 2 eV in the widest gaps."}, "notes": ["Charges from +3 to −1 were calculated, in a supercell of 48 atoms whose images lie 11.0 Å apart. There, at one mean-value k-point, away from Γ, VASP relaxed 18 defect structures with PBEsol, and then, with r²SCAN+rVV10, the best at each charge that the defect held. A relaxation stops, often at its first step in the second functional, once it is predicted to gain under 4 meV more in the first or 8 meV in the second, and that gain is counted. One that runs out of steps may have up to 50 meV left. The size correction (after Kumagai and Oba) uses a static permittivity of 5.5 to 10.9 by axis.", "This Mg has no valence electron left to give once the defect's charge is −1, so at +3 the further holes are on the host's atoms. Only the nearest neighbours are listed, so longer bonds may be left out.", "The remaining notes are on the crystal's structure and ground state.", "Dy is calculated as trivalent, with its 4f electrons held in the core, so their moment and levels are left out. Its PAW file is pslibrary's, regenerated with an added f projector that was set by agreement with VASP.", "The gap in r²SCAN+rVV10 is typically 20 to 30% too narrow, by our tests."], "caution": "Some of these results are doubtful; see the notes after them.", "structure": {"cell": {"a": 6.641, "b": 6.8, "c": 7.163, "alpha": 84.93, "beta": 88.43, "gamma": 80.18}, "sites": [["Dy", "2i", 0.2116, 0.1968, 0.0656], ["P", "2i", 0.3076, 0.7705, 0.7989], ["Se", "2i", 0.0737, 0.0423, 0.7344], ["Se", "2i", 0.1222, 0.5321, 0.7683], ["Se", "2i", 0.4267, 0.2612, 0.3841], ["S", "2i", 0.3951, 0.7777, 0.073]], "relaxed_in": "r²SCAN+rVV10", "starting_structure": "a calculated one from the Open Quantum Materials Database"}, "values": {"host_band_gap_eV": 2.12, "stable_charges": null, "transition_levels": [{"charges": "+3/0", "above_valence_band_eV": null, "below_conduction_band_eV": null}, {"charges": "0/-1", "above_valence_band_eV": 0.66, "below_conduction_band_eV": 1.46}]}, "ground_state": {"method": "r²SCAN+rVV10", "program": "our DFT code", "energy_above_hull_meV_per_atom": 12, "magnetic_order_without_4f_moments": "none"}, "notes_on_the_results": {"notes": ["VASP then ran HSE06 on four of the defect's structures and on the perfect cell, with the atoms held. Those are the states that were stable in r²SCAN or might become so, and the hybrid hasn't tested any other charge. The valence-band top is the perfect cell's highest level, moved by r²SCAN's step from its k-point to the true top, and the gap of 2.1 eV is HSE06's by our DFT code. The 4f electrons of Dy are held in the core, so any band edge, level or trapping that they would bring is left out.", "As the Fermi level rises through the gap, the defect's charge seems to go from +3 to 0, then −1. (+3/0) isn't settled: at a charge of +2, no state was found that holds its electron, but with a calculated band mass of 0.69 free-electron masses that would be bound too tightly for a hydrogen-like model. The charge of 0 may not be stable at all, since the state at a charge of +1 may lie lower. (0/−1) lies 0.66 eV above the valence-band top and 1.46 eV below the conduction-band bottom.", "Counting from the valence-band top, the study from r²SCAN+rVV10's energies, in the same gap, has (0/−1) at 0.85 eV. That study's energy at a charge of 0 isn't plain r²SCAN's, whose self-interaction tends to spread a carrier. The trapped hole's energy is taken from its orbital, as calculated in the same structure without that carrier.", "At a charge of −1, it has 5 Se at 2.62 to 3.06 Å, 2 S at 2.79 to 2.91 Å and 1 P at 3.30 Å, where Dy had 2 S at 2.80 to 2.90 Å, 5 Se at 2.83 to 2.97 Å and 1 P at 3.41 Å. At a charge of 0, with one unpaired electron and 75% of the atoms' spin on two Se, it has 2 S at 2.58 to 2.65 Å, 4 Se at 2.64 to 2.86 Å and 1 P at 3.17 Å, where Dy had 2 S at 2.80 to 2.90 Å, 5 Se at 2.83 to 2.97 Å and 1 P at 3.41 Å (of which 1 Se is now 3.72 Å away), and lies 0.5 Å off the site, and one Se atom has moved 0.7 Å towards the defect's site. At a charge of +3, it has 2 S at 2.60 to 2.76 Å, 4 Se at 2.67 to 3.00 Å and 1 P at 3.50 Å, where Dy had 2 S at 2.80 to 2.90 Å, 5 Se at 2.83 to 2.97 Å and 1 P at 3.41 Å (of which 1 Se is now 4.07 Å away), and lies 0.6 Å off the site, and 6 Se atoms have moved 0.6 to 0.7 Å off their sites, and two Se have formed a bond of 2.43 Å.", "With self-interaction taken out, the study in r²SCAN traps a hole 0.85 eV from the valence-band top, at a charge of 0. Methods can differ by half an eV or more on such a carrier, even on one structure.", "At a charge of +3 at least one starting structure didn't settle, or rearranged the whole cell, and is left out.", "These further numbers aren't settled. By HSE06's own states, at +3, 0 and −1, (+3/0) lies 0.07 eV above the valence-band top.", "No starting structure put a second hole into the first one's distortion, so a state with two may lie lower than any here, which would deepen its level or add one."]}, "run_times": {"this_property": ["Our DFT code, r²SCAN single point (12 atoms, 36 k-points): 14 s on 4 vCPUs (Intel Xeon).", "Our DFT code, r²SCAN single point (12 atoms, 140 k-points): 19 s on 16 vCPUs (Intel Xeon).", "Our DFT code, r²SCAN single point with band energies, 2 runs (12 atoms, 36 k-points): 10 s (bands at 66 k-points) and 12 s (bands at 126 k-points) on 16 vCPUs (AMD EPYC).", "Our DFT code, r²SCAN single point with band energies, 2 runs (12 atoms): 24 s (36 k-points, bands at 15 k-points) and 33 s (60 k-points, bands at 4 k-points) on 4 vCPUs (Intel Xeon).", "Our DFT code, HSE06 single point with band energies (12 atoms, 36 k-points, bands at 5 k-points): 3.9 min on 16 vCPUs (AMD EPYC).", "Our DFT code, r²SCAN DFPT Γ-point phonons, permittivity and Born charges with their ground state (12 atoms, 48 k-points, 576-point k-mesh for the field's response in a reduced basis): 11 min on 16 vCPUs (AMD EPYC).", "pydefect, finite-size charge corrections, 30 runs: 2 to 6 s each on 4 vCPUs, summing to 1.8 min.", "Its runs, timed or not, include those on the perfect crystal, and the semilocal search for the defect's structures."]}}